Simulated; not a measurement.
{"material": "amorphous SiO₂/largely crystalline HfO₂ with an oxide layer of 75% Ge and 25% Be", "family": "dipole layers between amorphous silica and largely crystalline hafnia", "design": {"dopant": "Ge", "codopant": "Be", "share": 25}, "added_cations_1e14_per_cm2": {"Be": 1.81, "Ge": 5.44}, "method": "Learned potentials made this structure. NEP89 quenched the two films, and PET-MAD relaxed them, and then, with every mass set to 25 u, melted the middle of the stack at 5000 K, held it at 3200 K for 4.5 ps, cooled it to 1400 K in 9 ps and then to 100 K, and relaxed it. r²SCAN at 500 eV (PAW, Γ point, dipole correction) then relaxed it for up to 12 steps, towards 0.12 eV/Å. Atoms tagged 0 stayed where the potentials put them, and those tagged 2 moved as one body. The undoped stacks' and crystalline oxides' values were calculated beforehand in the DFT code, with the same PAW files. A threshold shift is the vacuum step of a blank, which is the same stack with a layer of HfO₂, less this stack's.", "check_against_measurements": "This method missed its check: for six elements, differences between mean shifts were 0.32 V off, where 0.25 was allowed and predicting no change gives 0.44. That supports a large change's direction, and not its size. The other quantities are unchecked. No measured shift was compared for Be. No measured shift was compared for Ge.", "limits": "There is no silicon channel, gate metal or fixed charge, and the layer was put at the interface by hand. The potentials have no explicit long-range electrostatics. PET-MAD's energies favour large dipoles more than r²SCAN's do, so it probably exaggerates differences between layers. The slab's free faces can set its gap. The melt's height is fixed by an assumed volume for each oxide, which the added thickness mostly repeats.", "note": "This is one small glass. Its step scatters from glass to glass by 0.6 to 1.2 V, depending on the layer, so only the mean of many is a prediction. A state's shares are as the DFT code divides it among the atoms, and another division would give other shares.", "zero_of_the_shifts": "The blank only adds HfO₂ to HfO₂, which should shift nothing, yet its vacuum step lies 0.26 ± 0.05 V from that of the stack with no layer, for an unknown cause. So the zero of these shifts is unsure by about that much, and those from the blank were mostly more negative than the measured ones. This layer's mean shift is negative from the blank and positive from the stack with no layer, so the calculation doesn't show which way it moves a threshold.", "threshold_shift_of_all_cells_V": {"mean": -0.013, "standard_error": 0.083, "cells": 125, "mean_from_the_stack_with_no_layer": 0.26}, "left_out_of_the_mean_because": "the gap was under 0.2 eV", "r2SCAN": {"vacuum_step_hafnia_less_silica_eV": -3.531, "slab_gap_eV": 0.128, "highest_filled_state_shares": {"O": 0.94, "Si": 0.06, "Hf": 0.0, "Be": 0.0, "Ge": 0.0}, "lowest_empty_state_shares": {"O": 0.55, "Si": 0.01, "Hf": 0.13, "Be": 0.0, "Ge": 0.31}, "threshold_shift_V": 2.136, "largest_force_left_eV_per_angstrom": 0.11, "dopants": {"Be": {"effective_coordination_number": 3.41, "oxygen_bond_angstrom": 1.579, "share_of_its_oxygens_on_Si": 0.67, "share_of_its_oxygens_on_Hf": 0.5}, "Ge": {"effective_coordination_number": 4.16, "oxygen_bond_angstrom": 1.788, "share_of_its_oxygens_on_Si": 0.35, "share_of_its_oxygens_on_Hf": 0.55}}, "Si_O_Si_bridges": 42, "oxygens_on_one_Si": 12, "O_O_bonds": 0}, "structure_from_the_learned_potentials": {"cell_angstrom": [10.5, 10.5, 29.0], "elements": "O O Si O Si O O O O O Si Si O O O O O O O Si O O Si O O O O O Si O O O O Si O Si O Si O O Si O O O Si O O O Si O Si Si Si Si Si O O O O O O O O O Si Si Si Si O Si O Si O O O Hf O O O O O O O Hf Hf O O O O O Hf Hf O O O O O O Hf Hf O O Hf O Hf O O Hf Hf O Hf Hf O O Hf O Hf O O Hf O O O O O O Hf O Hf O O Hf O O O Hf O Hf Hf O O Hf Hf O O Be O Ge O O Ge O Be O Ge O O O O O Ge Ge O O Ge O", "tags": "1110110010000111110001001100101010111010100110110100000000110000011111112122121211122221112122111121111112211221122212222121222211221112112221121111111111111111111111", "positions_angstrom": [[2.198, 6.754, 14.791], [10.297, 3.926, 9.572], [2.11, 0.635, 9.654], [2.556, 7.418, 8.87], [10.419, 2.746, 10.673], [7.745, 1.469, 15.959], [2.048, 0.667, 8.043], [3.734, 3.728, 6.109], [1.689, 9.596, 9.977], [0.396, 8.59, 7.825], [4.088, 7.032, 8.519], [5.14, 9.681, 6.99], [4.251, 5.845, 7.432], [4.34, 2.5, 12.411], [5.081, 8.015, 12.231], [7.995, 3.828, 12.592], [0.15, 7.548, 10.236], [0.845, 6.528, 12.652], [7.866, 5.01, 7.72], [4.957, 4.532, 6.793], [5.914, 10.472, 8.192], [8.139, 0.026, 9.566], [1.022, 4.642, 8.683], [4.654, 8.32, 7.729], [6.243, 1.723, 10.561], [6.219, 8.913, 10.243], [7.579, 8.41, 8.021], [7.849, 2.363, 8.459], [9.334, 3.183, 13.259], [9.134, 9.117, 5.948], [8.636, 9.694, 14.788], [1.551, 3.405, 7.771], [7.299, 4.319, 10.079], [1.189, 8.236, 9.173], [5.064, 0.024, 12.122], [10.137, 7.078, 11.689], [9.243, 1.659, 13.842], [7.139, 3.821, 8.539], [3.94, 6.001, 12.842], [9.204, 5.132, 5.577], [3.727, 6.684, 14.284], [6.347, 9.361, 5.915], [3.873, 10.435, 6.317], [2.072, 5.112, 9.766], [6.018, 9.246, 11.815], [7.524, 7.031, 5.834], [6.311, 5.729, 11.953], [1.055, 1.662, 10.321], [2.306, 0.413, 6.459], [3.589, 1.087, 10.226], [7.704, 5.474, 6.171], [7.001, 9.549, 9.015], [0.225, 5.644, 5.965], [2.143, 3.384, 6.229], [7.676, 8.526, 6.395], [5.615, 3.677, 8.01], [6.231, 4.824, 5.765], [2.024, 1.841, 5.726], [4.694, 6.573, 10.005], [8.962, 2.027, 10.823], [0.423, 7.21, 5.509], [0.58, 5.734, 7.558], [1.295, 9.807, 5.793], [1.266, 4.502, 5.4], [0.193, 8.676, 6.233], [4.961, 6.536, 11.615], [7.66, 4.988, 11.496], [7.749, 1.561, 9.884], [8.873, 6.086, 11.495], [4.8, 1.372, 11.276], [3.891, 3.092, 19.686], [8.967, 0.768, 15.17], [9.217, 6.844, 21.765], [0.633, 2.665, 16.395], [7.467, 9.597, 23.539], [5.72, 8.308, 23.159], [4.246, 0.312, 20.0], [2.222, 4.325, 21.576], [3.978, 8.367, 19.09], [3.971, 1.914, 23.598], [9.383, 5.996, 18.472], [7.311, 5.557, 19.799], [3.095, 9.407, 16.549], [9.224, 3.066, 23.163], [0.469, 0.481, 22.065], [5.725, 4.316, 21.579], [0.473, 1.915, 23.592], [5.735, 0.377, 17.902], [3.0, 4.146, 17.207], [5.458, 2.985, 17.688], [9.218, 8.309, 23.158], [9.193, 9.621, 19.441], [3.965, 9.599, 23.533], [7.469, 7.157, 23.586], [0.44, 3.273, 19.15], [2.272, 6.919, 17.823], [3.778, 5.684, 19.941], [5.954, 8.168, 17.528], [7.469, 5.726, 22.059], [7.3, 1.686, 17.868], [7.377, 0.247, 19.954], [3.637, 0.896, 14.721], [5.83, 9.432, 19.414], [0.979, 5.826, 19.944], [2.255, 7.646, 19.775], [3.966, 7.159, 23.585], [3.969, 4.354, 23.531], [2.253, 4.316, 19.474], [0.393, 1.442, 17.974], [0.465, 9.6, 23.53], [3.968, 5.728, 22.059], [0.22, 7.148, 17.452], [7.372, 3.038, 19.511], [7.473, 1.912, 23.6], [3.97, 0.481, 22.071], [0.471, 4.355, 23.527], [4.051, 7.751, 17.033], [5.723, 9.567, 21.581], [2.22, 6.847, 21.761], [5.724, 3.063, 23.166], [2.222, 1.595, 21.777], [5.061, 3.36, 15.118], [5.719, 6.841, 21.769], [0.523, 8.371, 19.125], [2.217, 9.571, 21.575], [9.222, 4.32, 21.576], [2.222, 3.066, 23.161], [5.722, 1.592, 21.784], [4.07, 1.463, 18.467], [2.297, 1.11, 17.913], [9.22, 1.595, 21.779], [7.471, 0.478, 22.072], [4.413, 5.983, 15.649], [7.541, 8.24, 19.563], [5.628, 5.448, 17.757], [2.218, 8.311, 23.155], [0.266, 0.415, 19.894], [5.693, 4.24, 19.474], [0.468, 5.73, 22.054], [7.474, 4.353, 23.534], [9.213, 9.57, 21.579], [9.077, 4.237, 19.402], [7.476, 6.894, 18.009], [0.47, 7.159, 23.581], [8.984, 0.72, 18.205], [8.584, 9.121, 13.339], [8.69, 3.553, 17.443], [0.904, 7.756, 13.955], [4.299, 8.22, 14.728], [0.077, 3.288, 12.218], [3.165, 9.707, 14.821], [10.227, 0.272, 16.151], [9.589, 9.195, 16.003], [0.091, 7.993, 15.566], [9.203, 4.644, 16.135], [2.46, 3.609, 14.436], [9.057, 8.488, 17.465], [0.461, 5.236, 16.448], [8.15, 6.019, 16.212], [9.816, 8.305, 12.828], [4.771, 4.377, 16.533], [3.866, 2.541, 14.086], [7.405, 9.37, 12.521], [9.625, 4.143, 14.545], [1.664, 3.934, 15.96], [1.835, 9.296, 13.765]]}, "structure_after_r2SCAN": {"cell_angstrom": [10.5, 10.5, 29.0], "elements": "O O Si O Si O O O O O Si Si O O O O O O O Si O O Si O O O O O Si O O O O Si O Si O Si O O Si O O O Si O O O Si O Si Si Si Si Si O O O O O O O O O Si Si Si Si O Si O Si O O O Hf O O O O O O O Hf Hf O O O O O Hf Hf O O O O O O Hf Hf O O Hf O Hf O O Hf Hf O Hf Hf O O Hf O Hf O O Hf O O O O O O Hf O Hf O O Hf O O O Hf O Hf Hf O O Hf Hf O O Be O Ge O O Ge O Be O Ge O O O O O Ge Ge O O Ge O", "tags": "1110110010000111110001001100101010111010100110110100000000110000011111112122121211122221112122111121111112211221122212222121222211221112112221121111111111111111111111", "positions_angstrom": [[2.261, 6.738, 14.66], [10.191, 3.848, 9.383], [2.121, 0.601, 9.638], [2.556, 7.418, 8.87], [10.462, 2.77, 10.532], [7.82, 1.409, 15.639], [2.048, 0.667, 8.043], [3.734, 3.728, 6.109], [1.657, 9.587, 10.001], [0.396, 8.59, 7.825], [4.088, 7.032, 8.519], [5.14, 9.681, 6.99], [4.251, 5.845, 7.432], [4.357, 2.476, 12.222], [4.754, 7.995, 12.012], [7.946, 3.792, 12.551], [0.108, 7.53, 10.161], [0.937, 6.47, 12.528], [7.866, 5.01, 7.72], [4.957, 4.532, 6.793], [5.914, 10.472, 8.192], [8.163, -0.002, 9.568], [1.022, 4.642, 8.683], [4.654, 8.32, 7.729], [6.292, 1.664, 10.529], [6.234, 8.894, 10.241], [7.579, 8.41, 8.021], [7.849, 2.363, 8.459], [9.35, 3.12, 13.031], [9.134, 9.117, 5.948], [8.694, 9.613, 14.594], [1.551, 3.405, 7.771], [7.23, 4.304, 10.084], [1.189, 8.236, 9.173], [5.155, 0.004, 12.146], [10.19, 6.958, 11.582], [9.347, 1.571, 13.577], [7.139, 3.821, 8.539], [3.975, 5.83, 12.732], [9.204, 5.132, 5.577], [3.768, 6.623, 14.104], [6.347, 9.361, 5.915], [3.873, 10.435, 6.317], [1.916, 5.075, 9.872], [5.908, 9.104, 11.802], [7.524, 7.031, 5.834], [6.369, 5.857, 11.927], [1.118, 1.672, 10.308], [2.306, 0.413, 6.459], [3.641, 0.932, 10.18], [7.704, 5.474, 6.171], [7.001, 9.549, 9.015], [0.225, 5.644, 5.965], [2.143, 3.384, 6.229], [7.676, 8.526, 6.395], [5.615, 3.677, 8.01], [6.231, 4.824, 5.765], [2.024, 1.841, 5.726], [4.742, 6.452, 9.918], [9.01, 2.01, 10.802], [0.423, 7.21, 5.509], [0.58, 5.734, 7.558], [1.295, 9.807, 5.793], [1.266, 4.502, 5.4], [0.193, 8.676, 6.233], [4.93, 6.463, 11.512], [7.643, 4.982, 11.468], [7.798, 1.542, 9.857], [8.932, 5.968, 11.445], [4.852, 1.283, 11.184], [3.934, 2.878, 19.396], [9.054, 0.685, 14.887], [9.271, 6.644, 21.475], [0.695, 2.594, 16.17], [7.521, 9.397, 23.248], [5.774, 8.108, 22.869], [4.302, 0.143, 19.704], [2.275, 4.124, 21.285], [4.046, 8.195, 18.877], [4.025, 1.714, 23.307], [9.395, 5.876, 18.254], [7.336, 5.38, 19.556], [3.259, 9.431, 16.383], [9.277, 2.866, 22.873], [0.523, 0.28, 21.774], [5.779, 4.116, 21.288], [0.527, 1.714, 23.302], [5.831, 0.217, 17.613], [3.032, 4.08, 16.956], [5.452, 2.834, 17.391], [9.272, 8.109, 22.867], [9.223, 9.494, 19.15], [4.018, 9.399, 23.243], [7.522, 6.957, 23.295], [0.444, 3.135, 18.893], [2.29, 6.886, 17.555], [3.856, 5.455, 19.65], [5.988, 8.02, 17.29], [7.523, 5.525, 21.769], [7.323, 1.593, 17.508], [7.43, 0.054, 19.715], [3.658, 0.893, 14.581], [5.891, 9.269, 19.125], [1.07, 5.649, 19.64], [2.294, 7.504, 19.515], [4.02, 6.959, 23.295], [4.023, 4.154, 23.241], [2.298, 4.095, 19.176], [0.406, 1.337, 17.692], [0.518, 9.4, 23.239], [4.021, 5.528, 21.769], [0.233, 7.045, 17.238], [7.395, 2.878, 19.209], [7.527, 1.712, 23.31], [4.024, 0.28, 21.781], [0.525, 4.155, 23.236], [4.069, 7.678, 16.786], [5.777, 9.367, 21.29], [2.274, 6.647, 21.471], [5.777, 2.863, 22.875], [2.276, 1.395, 21.487], [5.11, 3.327, 14.85], [5.773, 6.641, 21.478], [0.534, 8.21, 18.949], [2.27, 9.37, 21.285], [9.275, 4.12, 21.285], [2.276, 2.866, 22.871], [5.776, 1.392, 21.494], [4.121, 1.262, 18.146], [2.305, 1.038, 17.702], [9.274, 1.395, 21.489], [7.524, 0.278, 21.782], [4.467, 5.928, 15.471], [7.587, 8.065, 19.306], [5.765, 5.269, 17.493], [2.272, 8.111, 22.864], [0.306, 0.255, 19.613], [5.706, 4.058, 19.193], [0.522, 5.53, 21.763], [7.528, 4.153, 23.243], [9.267, 9.37, 21.288], [9.09, 4.09, 19.111], [7.473, 6.723, 17.771], [0.523, 6.959, 23.291], [8.983, 0.645, 17.959], [8.534, 8.872, 13.241], [8.692, 3.487, 17.156], [0.954, 7.722, 13.788], [4.346, 8.164, 14.552], [0.103, 3.37, 12.055], [3.243, 9.684, 14.632], [10.285, 0.204, 15.916], [9.645, 9.128, 15.799], [0.149, 7.944, 15.392], [9.239, 4.588, 15.873], [2.487, 3.579, 14.196], [9.117, 8.432, 17.242], [0.489, 5.165, 16.234], [8.243, 5.997, 15.964], [9.834, 8.188, 12.722], [4.801, 4.292, 16.278], [3.881, 2.507, 13.868], [7.196, 8.864, 12.659], [9.724, 4.028, 14.346], [1.677, 3.888, 15.699], [1.873, 9.276, 13.641]]}, "run_times": ["melt and quench of 2 cells with the learned potential PET-MAD, 64 runs (166 atoms): 2,776 to 7,722 s each on 4 vCPUs (AMD EPYC, Intel Xeon).", "r²SCAN relaxation, 128 runs (166 atoms): 108 to 814 s each on 16 vCPUs (AMD EPYC, Intel Xeon).", "HSE06 single point, 4 runs (166 atoms): 473 to 689 s each on 16 vCPUs (AMD EPYC)."]}